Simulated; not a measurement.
{"material": "amorphous Fe₆₁B₃₁Zr₈", "nominal_atomic_percent": {"B": 31.0, "Fe": 61.0, "Zr": 8.0}, "how_its_cells_were_made": "The learned potential PET-OMat-S 1.0 cooled 4 melts of about 100 atoms (starting temperature 2400 to 3400 K) at 66 to 93 K/ps, with its pressure corrected to DFT's, to 45% of their starting temperature, and then to 300 K in a few ps. VASP, in r²SCAN at one k-point, with collinear spin from a ferromagnetic start, then relaxed each glass's atoms and volume at 0 K. So fast a quench leaves more disorder than a real glass has, and the composition may really crystallise or unmix.", "cell": "Number 4 of 4. One cell's values scatter about the glass's.", "atoms_in_the_cell": {"B": 32, "Fe": 62, "Zr": 8}, "structure": {"method": "A learned potential's quench, relaxed in r²SCAN by VASP.", "cubic_cell_side_angstrom": 10.215, "positions_angstrom": {"B": [[8.34, 8.1, 6.13], [0.56, 5.67, 2.35], [5.91, 7.47, 3.53], [1.7, 0.68, 2.04], [2.27, 1.27, 9.32], [2.19, 6.7, 6.8], [7.3, 1.85, 6.87], [6.74, 7.39, 10.09], [0.05, 0.11, 6.88], [7.02, 2.82, 9.68], [3.43, 7.96, 7.12], [5.24, 6.43, 2.42], [1.84, 8.17, 0.49], [8.91, 3.14, 4.63], [3.39, 3.34, 3.81], [3.66, 5.58, 9.53], [9.76, 8.63, 6.92], [8.55, 5.02, 4.63], [9.12, 7.89, 2.48], [6.03, 5.06, 6.76], [8.15, 9.93, 9.24], [9.07, 0.39, 0.47], [1.71, 3.08, 9.91], [8.71, 5.58, 8.45], [7.38, 9.39, 5.19], [4.09, 2.62, 2.2], [7.18, 1.66, 2.49], [4.97, 0.95, 4.61], [4.46, 9.33, 7.65], [1.84, 2.67, 6.58], [4.82, 10.17, 0.57], [6.49, 4.98, 2.1]], "Fe": [[8.08, 10.05, 7.13], [2.25, 5.13, 3.34], [8.3, 7.86, 8.36], [7.31, 1.28, 4.66], [4.71, 7.4, 9.02], [2.24, 4.79, 5.84], [2.7, 0.43, 7.48], [1.58, 2.9, 4.6], [1.87, 5.16, 0.7], [7.58, 3.77, 7.94], [6.48, 5.54, 4.12], [8.59, 1.66, 8.8], [7.21, 7.01, 1.87], [4.34, 4.65, 2.5], [6.89, 0.61, 0.59], [5.65, 9.34, 4.06], [0.21, 9.34, 1.7], [1.46, 7.44, 2.38], [8.2, 8.7, 0.59], [7.75, 9.71, 2.8], [10.07, 3.95, 1.41], [9.91, 3.94, 9.3], [0.07, 4.26, 3.78], [5.79, 0.34, 6.43], [0.75, 2.0, 8.13], [3.69, 9.69, 5.54], [7.86, 7.59, 4.2], [5.42, 8.42, 1.39], [7.8, 3.58, 2.97], [7.72, 4.75, 0.23], [0.17, 6.73, 7.66], [8.78, 5.72, 2.69], [5.44, 2.99, 6.73], [5.4, 4.2, 8.88], [4.57, 4.65, 5.18], [6.25, 9.16, 8.97], [3.19, 3.0, 8.13], [1.35, 0.83, 5.53], [4.03, 5.74, 7.36], [2.28, 7.16, 8.93], [1.54, 8.69, 6.4], [3.12, 1.15, 3.53], [7.25, 3.68, 5.57], [5.47, 2.81, 3.79], [3.7, 3.71, 0.29], [5.27, 0.78, 2.41], [3.29, 1.33, 0.81], [9.49, 9.58, 4.92], [1.99, 2.97, 2.1], [5.52, 5.77, 0.47], [6.71, 6.14, 8.45], [1.82, 4.85, 8.43], [3.47, 6.84, 1.15], [5.96, 3.06, 1.2], [9.25, 1.76, 6.09], [1.57, 9.39, 3.83], [3.63, 2.14, 5.69], [8.44, 2.38, 0.91], [7.99, 6.01, 6.41], [3.1, 9.35, 1.79], [0.56, 1.56, 0.49], [3.38, 9.31, 9.56]], "Zr": [[0.42, 9.48, 9.09], [9.88, 6.69, 0.25], [3.52, 7.2, 4.27], [0.21, 6.89, 4.79], [5.1, 1.36, 8.82], [9.96, 4.21, 6.6], [5.88, 7.7, 6.34], [9.87, 1.49, 3.15]]}}, "density": {"method": "The volume that VASP's r²SCAN gave after the learned potential's quench.", "known_error": "Against 31 measured amorphous metals it was 3% high on average, and its root-mean-square error in a change was 9%.", "g_per_cm3": 7.07}}